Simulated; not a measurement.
{"formula": "C11H12CoN2O4", "space_group": "P-1", "property": "refractive index and optical absorption", "method": {"name": "r²SCAN+rVV10 by independent particles, moved to HSE06's gap, without excitons, local fields, phonons or spin–orbit coupling", "program": "dft", "known_error": "We have no test on magnets, and in our tests on 54 other crystals with direct gaps over 1.2 eV, it missed the refractive index measured below the gap by 3% on average."}, "notes": ["The onsets share the error of HSE06's gap. In our tests on 44 magnetic insulators of 3d metals, HSE06 missed the measured gap, mostly an edge of absorption, by 0.7 eV on average, and was usually too wide.", "Coordinates of k are in the reciprocal axes of the conventional cell.", "The remaining notes are on the crystal's structure and ground state.", "Without a U, the gap in r²SCAN+rVV10 of a compound with moments on an open d shell can be several times too narrow.", "r²SCAN+rVV10 can choose the wrong magnetic order, or give one to a crystal that really has none."], "caution": "Some of these results are doubtful; see the notes after them.", "structure": {"cell": {"a": 7.169, "b": 7.777, "c": 9.706, "alpha": 86.28, "beta": 83.49, "gamma": 85.52}, "sites": [["N", "2i", 0.2248, 0.0993, 0.4401], ["N", "2i", 0.2319, 0.8274, 0.5146], ["H", "2i", 0.0307, 0.2269, 0.8816], ["H", "2i", 0.0717, 0.6377, -0.0102], ["H", "2i", 0.1277, 0.9087, 0.3211], ["H", "2i", 0.1577, 0.9214, 0.909], ["H", "2i", 0.1964, 0.2081, 0.3798], ["H", "2i", 0.2231, 0.9691, 0.0709], ["H", "2i", 0.3306, 0.2053, 0.6116], ["H", "2i", 0.3431, 0.8598, 0.7059], ["H", "2i", 0.3546, 0.3616, 0.9475], ["H", "2i", 0.4171, 0.6871, 0.8896], ["H", "2i", 0.4311, 0.1752, 0.8614], ["H", "2i", 0.5083, 0.8886, 0.9003], ["Co", "2i", 0.2005, 0.5748, 0.5468], ["C", "2i", 0.079, 0.5131, 0.277], ["C", "2i", 0.1057, 0.7215, 0.0689], ["C", "2i", 0.1895, 0.9392, 0.4117], ["C", "2i", 0.2059, 0.615, 0.1765], ["C", "2i", 0.2226, 0.8652, -0.0003], ["C", "2i", 0.292, 0.0918, 0.5671], ["C", "2i", 0.2961, 0.922, 0.6124], ["C", "2i", 0.3911, 0.6177, 0.1869], ["C", "2i", 0.4233, 0.7919, 0.9586], ["C", "2i", 0.4763, 0.5181, 0.3025], ["C", "2i", 0.4813, 0.2799, 0.9151], ["O", "2i", 0.0009, 0.4063, 0.6173], ["O", "2i", 0.0403, 0.3648, 0.2556], ["O", "2i", 0.346, 0.4906, 0.7041], ["O", "2i", 0.3734, 0.445, 0.4011]], "relaxed_in": "r²SCAN+rVV10", "starting_structure": "a measured one from the Crystallography Open Database"}, "values": {"refractive_index_at_long_wavelengths": 1.66, "electronic_permittivity": 2.76, "refractive_index_at_589_nm": 1.68, "refractive_index_at_589_nm_by_polarisation": {"at 50° from b": 1.63, "at 42° from b": 1.69, "at 24° from a": 1.73}, "birefringence_at_long_wavelengths": 0.093, "birefringence_at_589_nm": 0.102, "abbe_number": 47, "onset_of_direct_absorption_at_1_per_μm_eV": 4.54, "onset_above_band_gap_eV": 0.07, "onset_of_direct_absorption_at_10_per_μm_eV": 6.07, "direct_absorption_at_589_nm_per_μm": 0, "efficiency_of_an_ideal_solar_cell_0.5_μm_thick_by_direct_absorption_percent": 0.0}, "ground_state": {"method": "r²SCAN+rVV10", "program": "dft", "energy_above_hull_meV_per_atom": 166, "magnetic_order": "antiferromagnetic"}, "notes_on_the_results": {"notes": ["Every transition is moved up by 2.47 eV, which makes the least direct gap 4.53 eV, as in HSE06. The band gap in HSE06 is 4.48 eV, and without phonons nothing is absorbed between the two.", "The transition across r²SCAN+rVV10's least direct gap, at the zone-boundary point k = (0.5, 0, 0.5), is forbidden or nearly so: its Kane energy 2|p|²/m is under 0.01 eV. No transition at that point up to 3.0 eV higher has a mean Kane energy of 1 eV.", "Some polarisation reaches 1 per μm at 4.53 eV, and each has done so by 5.19 eV. But they don't all reach it at once until 5.59 eV.", "Up to 12 eV, the mean ε₂, smoothed, has peaks of 2.0 at 6.8 eV, 1.8 at 7.9 eV, 2.4 at 8.8 eV and 1.7 at 10.1 eV.", "The shift exceeds the gap that it corrects, so the strength of the absorption near the edge is uncertain. Where that absorption is strong, the index is uncertain too, even at long wavelengths. In a magnet one shift for all transitions is crude, and those within an ion's own shell, which colour many such crystals, are missing. Local fields would lower the index and the absorption most for light polarised perpendicular to its chains.", "The remaining notes are on the crystal's structure and ground state.", "Its volume ends 6% smaller than in the measured structure from which it began. The calculation leaves out thermal and zero-point expansion."]}, "run_times": {"this_property": ["HSE06 single point with band energies (60 atoms, 18 k-points, bands at 6 k-points, spin-polarised): 2.4 min on 32 vCPUs (AMD EPYC).", "r²SCAN+rVV10 single point with independent-particle optics, 2 runs (60 atoms, 80 k-points, spin-polarised): 5.0 min (1 k-point for the optics, 86 empty bands) and 60 min (146 empty bands) on 16 vCPUs (AMD EPYC).", "Together these used 18 vCPU-hours."]}}